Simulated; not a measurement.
{"material": "TiN(001) on LaScO₃(100) (orthorhombic perovskite structure)", "family": "metal films on oxides and halides", "design": {"metal": "TiN(001)", "substrate": "LaScO3(100)"}, "interface": "TiN(001) on LaScO₃(100) (orthorhombic perovskite structure)", "metal_structure": "rock salt", "model": "A clean film on a clean face, at 0 K. It is strained to a common cell with at least six of its atoms to a layer, and never to a smaller one or a multiple of that, even where the two lattices match, so it usually meets the face at many different sites. The work of adhesion is the work to part them, or twice the metal's surface energy if that is less. The contact angle follows from it by the Young–Dupré equation.", "method": "r²SCAN+rVV10 with PAW at 450 eV, in the DFT code. The learned potential PET-MAD searched for the face's reconstruction and the film's placing, and DFT relaxed the lowest that it found, with the ceramic's lower half held and the film's outer layers rigid. There is no dipole correction. Each material's crystal and surface energy, and an insulator's band edges, were calculated once beforehand, and aren't among this design's timed runs.", "check_against_measurements": {"summary": "The work of adhesion was compared with published wetting, mostly read at second hand (Harding 1970, Ogino 1973, Li 1992, Gladkikh 2015, and others). Nearly all is of liquid drops, whose works were divided by 0.78, the median ratio of the liquids' measured tensions to the calculated surface energies. On 46 pairs, changes were 0.73 J/m² off, against 0.84 for predicting none, but changes of substrate alone were no better than predicting none, and Fe, Co and Ni on silica came out about 1 J/m² too low. So the least change is supported only for a change of metal. A single contact angle, fitted to all pairs, does better, at 0.60. Pairs that reacted in the laboratory were left out, though some are allowed here, such as Ti on MgO. The angle was not scored, and the height and the barrier are unchecked. Three pairs that were found later, on Y₂O₃ and BaTiO₃, were missed by 0.4 to 0.6 J/m², and leave those figures nearly as they are. Only 16 of the listed crystals were compared, so the rest are unchecked, as are films of Sb, Bi and compounds.", "properties": {"work of adhesion": {"bar": "missed, with an error in a change of 0.73 J/m² where at most 0.45 was allowed, and 73% of signs right where 80% were needed", "least_change_taken_as_resolved": "0.8 J/m²"}}, "failed": {"a work of adhesion's change between two substrates": "an error in a change of 0.68 J/m², against a bar of 0.45 and 0.60 for predicting no change"}}, "warnings": ["The film is perfectly ordered, and none of its elements is let gather at a face. Its contact angle is only formal."], "work_of_adhesion_J_per_m2": 1.06, "work_to_part_J_per_m2": 1.06, "work_to_part_before_sides_relax_J_per_m2": 1.98, "work_to_part_by_PET_MAD_J_per_m2": 0.67, "contact_angle_degrees": 114, "metal_surface_energy_J_per_m2": 1.78, "ceramic_surface_energy_mean_of_both_faces_J_per_m2": 1.45, "first_layer_above_highest_ceramic_atom_angstrom": 2.0, "first_layer_to_nearest_ceramic_atom": {"N–O": {"least_angstrom": 2.54, "mean_angstrom": 2.86}, "N–La": {"least_angstrom": 2.81, "mean_angstrom": 3.65}, "N–Sc": {"least_angstrom": 2.48, "mean_angstrom": 3.49}, "Ti–O": {"least_angstrom": 1.96, "mean_angstrom": 2.71}, "Ti–La": {"least_angstrom": 3.24, "mean_angstrom": 3.72}, "Ti–Sc": {"least_angstrom": 3.15, "mean_angstrom": 3.54}}, "in_the_top_angstrom_of_a_cell_of_the_bare_face": "4 O, 1 La and 2 Sc", "area_angstrom2": 137.2, "film_principal_strains": [0.0055, -0.0448], "angle_as_laid_between_film_shortest_in_plane_bond_and_face_shortest_repeat_degrees": 0.0, "k_mesh": [3, 2, 1], "electron_barrier_with_HSE06_edges_eV": 1.64, "ceramic_HSE06_gap_on_its_mesh_eV": 5.86, "barrier_range_over_the_middle_atoms_eV": 0.39, "barrier_definition": "The bulk's HSE06 conduction edge, lined up on the electrostatic potential at the slab's middle atoms, less the slab's r²SCAN+rVV10 Fermi level. The range is the span of those atoms' line-ups. That span is between single sites of a thin, relaxed slab, and isn't the mean's error. In 173 test designs the innermost atoms alone moved the mean by at most about 0.25 eV.", "bulk_HSE06_and_r2SCAN_edges_seconds_on_16_CPUs": 309, "crystals": ["LaScO₃ is indexed in Pnma, with a = 5.776 Å, b = 8.071 Å, c = 5.665 Å, as DFT relaxed it. It started from the Crystallography Open Database's entry 1532823, which PET-MAD relaxed first."], "structure_relaxed_by_PET_MAD": {"cell_angstrom": [[-8.071, 0.0, 0.0], [0.0, -16.994, 0.0], [0.0, 0.0, 29.976]], "elements": ["O", "O", "O", "O", "O", "O", "La", "La", "La", "O", "O", "O", "Sc", "Sc", "Sc", "Sc", "Sc", "Sc", "O", "O", "O", "La", "La", "La", "O", "O", "O", "O", "O", "O", "O", "O", "O", "O", "O", "O", "La", "La", "La", "O", "O", "O", "Sc", "Sc", "Sc", "Sc", "Sc", "Sc", "O", "O", "O", "La", "La", "La", "O", "O", "O", "O", "O", "O", "O", "O", "O", "O", "O", "O", "La", "La", "La", "O", "O", "O", "Sc", "Sc", "Sc", "Sc", "Sc", "Sc", "O", "O", "O", "La", "La", "La", "O", "O", "O", "O", "O", "O", "O", "O", "O", "O", "O", "O", "La", "La", "La", "O", "O", "O", "Sc", "Sc", "Sc", "Sc", "Sc", "Sc", "O", "O", "O", "La", "La", "La", "O", "O", "O", "O", "O", "O", "Ti", "Ti", "Ti", "Ti", "Ti", "Ti", "Ti", "Ti", "Ti", "Ti", "Ti", "Ti", "Ti", "Ti", "Ti", "Ti", "N", "N", "N", "N", "N", "N", "N", "N", "N", "N", "N", "N", "N", "N", "N", "N", "Ti", "Ti", "Ti", "Ti", "Ti", "Ti", "Ti", "Ti", "Ti", "Ti", "Ti", "Ti", "Ti", "Ti", "Ti", "Ti", "N", "N", "N", "N", "N", "N", "N", "N", "N", "N", "N", "N", "N", "N", "N", "N", "Ti", "Ti", "Ti", "Ti", "Ti", "Ti", "Ti", "Ti", "Ti", "Ti", "Ti", "Ti", "Ti", "Ti", "Ti", "Ti", "N", "N", "N", "N", "N", "N", "N", "N", "N", "N", "N", "N", "N", "N", "N", "N", "Ti", "Ti", "Ti", "Ti", "Ti", "Ti", "Ti", "Ti", "Ti", "Ti", "Ti", "Ti", "Ti", "Ti", "Ti", "Ti", "N", "N", "N", "N", "N", "N", "N", "N", "N", "N", "N", "N", "N", "N", "N", "N"], "positions_angstrom": [[-4.155, -10.438, 5.501], [-4.155, -4.773, 5.501], [-4.155, -16.102, 5.501], [-7.952, -10.438, 5.5], [-7.952, -4.773, 5.5], [-7.952, -16.102, 5.5], [-2.018, -5.555, 6.211], [-2.018, -16.884, 6.211], [-2.018, -11.22, 6.211], [-6.054, -7.992, 6.114], [-6.054, -2.327, 6.114], [-6.054, -13.656, 6.114], [-7.97, -8.661, 6.434], [-7.97, -2.997, 6.434], [-7.97, -14.326, 6.434], [-4.138, -8.661, 6.433], [-4.138, -2.997, 6.433], [-4.138, -14.326, 6.433], [-2.018, -8.872, 6.499], [-2.018, -3.208, 6.499], [-2.018, -14.537, 6.499], [-6.055, -11.359, 6.536], [-6.055, -5.694, 6.536], [-6.055, -0.03, 6.536], [-3.653, -6.863, 7.526], [-3.653, -1.199, 7.526], [-3.653, -12.528, 7.526], [-0.382, -6.863, 7.526], [-0.382, -1.199, 7.526], [-0.382, -12.528, 7.526], [-4.447, -9.61, 8.154], [-4.447, -3.946, 8.154], [-4.447, -15.275, 8.154], [-7.659, -9.612, 8.153], [-7.659, -3.947, 8.153], [-7.659, -15.276, 8.153], [-2.019, -8.396, 8.971], [-2.019, -2.731, 8.971], [-2.019, -14.06, 8.971], [-6.054, -6.23, 9.076], [-6.054, -0.566, 9.076], [-6.054, -11.895, 9.076], [-8.049, -11.358, 9.234], [-8.049, -5.694, 9.234], [-8.049, -0.029, 9.234], [-4.059, -11.358, 9.233], [-4.059, -5.694, 9.233], [-4.059, -0.029, 9.233], [-2.018, -10.8, 9.326], [-2.018, -5.135, 9.326], [-2.018, -16.464, 9.326], [-6.054, -8.556, 9.602], [-6.054, -2.891, 9.602], [-6.054, -14.22, 9.602], [-3.618, -7.339, 10.446], [-3.618, -1.675, 10.446], [-3.618, -13.004, 10.446], [-0.418, -7.339, 10.446], [-0.418, -1.675, 10.446], [-0.418, -13.004, 10.446], [-4.454, -10.144, 10.996], [-4.423, -4.501, 10.975], [-4.454, -15.856, 11.018], [-7.682, -10.147, 11.015], [-7.642, -4.497, 10.973], [-7.697, -15.887, 11.065], [-2.013, -5.709, 11.797], [-1.993, -0.102, 11.826], [-2.05, -11.323, 11.807], [-6.068, -7.904, 12.164], [-6.023, -2.283, 12.102], [-6.081, -13.772, 12.223], [-0.031, -8.478, 12.181], [0.002, -2.823, 12.138], [-0.07, -14.19, 12.18], [-4.031, -8.49, 12.179], [-3.978, -2.828, 12.14], [-4.005, -14.173, 12.15], [-2.036, -8.986, 12.377], [-1.985, -3.358, 12.301], [-2.045, -14.774, 12.404], [-6.086, -11.26, 12.44], [-6.031, -5.523, 12.397], [-6.033, -16.907, 12.499], [-3.557, -6.767, 13.385], [-3.567, -1.164, 13.405], [-3.772, -12.321, 13.093], [-0.451, -6.742, 13.384], [-0.364, -1.134, 13.395], [-0.46, -12.452, 13.239], [-4.553, -9.632, 13.901], [-4.297, -4.033, 13.788], [-4.345, -15.503, 13.99], [-7.742, -9.586, 13.978], [-7.71, -4.018, 13.796], [-7.819, -15.423, 14.104], [-1.991, -8.37, 14.796], [-1.938, -2.776, 14.752], [-2.095, -14.528, 14.885], [-6.003, -5.831, 14.912], [-5.995, -0.484, 15.093], [-6.2, -11.862, 14.816], [-0.269, -11.44, 14.909], [-0.058, -5.599, 15.048], [0.038, -0.258, 15.238], [-3.989, -11.462, 14.867], [-3.884, -5.606, 15.042], [-3.961, -0.302, 15.23], [-2.143, -10.624, 15.012], [-1.955, -5.001, 15.613], [-1.956, -17.013, 15.697], [-6.05, -8.231, 15.087], [-5.987, -2.925, 15.144], [-5.986, -14.174, 15.101], [-3.858, -7.349, 16.013], [-3.874, -2.256, 15.952], [-3.925, -13.309, 15.618], [-0.032, -7.341, 16.017], [0.017, -2.242, 15.956], [-1.002, -12.967, 16.047], [-11.928, -2.545, 17.948], [-9.918, -0.333, 17.987], [-11.917, -6.962, 17.978], [-9.925, -4.779, 17.989], [-7.928, -2.536, 17.95], [-13.941, -0.399, 18.161], [-11.866, -11.094, 18.314], [-9.871, -9.019, 18.312], [-7.898, -6.952, 17.986], [-13.952, -4.776, 18.175], [-11.895, -15.23, 18.233], [-9.792, -13.126, 17.985], [-7.821, -11.087, 18.312], [-13.904, -9.028, 18.332], [-7.845, -15.263, 18.249], [-13.865, -13.149, 18.328], [-11.94, -0.361, 17.917], [-9.872, -15.23, 17.959], [-11.958, -4.756, 17.859], [-9.929, -2.576, 17.988], [-7.88, -0.36, 17.904], [-13.905, -15.229, 17.903], [-11.888, -9.037, 18.102], [-9.91, -6.905, 18.1], [-7.882, -4.754, 17.832], [-13.964, -2.572, 17.947], [-11.843, -13.157, 18.208], [-9.845, -11.069, 18.105], [-7.846, -9.038, 18.085], [-13.943, -6.917, 18.044], [-7.788, -13.174, 18.206], [-13.876, -11.095, 18.053], [-13.941, -2.583, 20.134], [-11.9, -0.459, 20.144], [-13.93, -6.822, 20.212], [-11.908, -4.706, 20.144], [-9.905, -2.583, 20.128], [-7.893, -0.464, 20.147], [-13.898, -11.08, 20.295], [-11.894, -8.934, 20.277], [-9.894, -6.803, 20.213], [-7.9, -4.705, 20.139], [-13.91, -15.346, 20.216], [-11.848, -13.212, 20.292], [-9.862, -11.107, 20.284], [-7.859, -8.934, 20.272], [-9.878, -15.33, 20.2], [-7.861, -13.215, 20.291], [-11.92, -2.579, 20.141], [-9.894, -0.457, 20.141], [-11.91, -6.83, 20.18], [-9.902, -4.703, 20.128], [-7.887, -2.58, 20.141], [-13.929, -0.464, 20.192], [-11.879, -11.078, 20.273], [-9.876, -8.956, 20.266], [-7.876, -6.83, 20.178], [-13.937, -4.706, 20.181], [-11.893, -15.329, 20.224], [-9.851, -13.208, 20.2], [-7.844, -11.079, 20.272], [-13.912, -8.955, 20.275], [-7.858, -15.333, 20.231], [-13.892, -13.209, 20.281], [-11.898, -2.58, 22.363], [-9.881, -0.456, 22.363], [-11.898, -6.828, 22.363], [-9.881, -4.704, 22.363], [-7.863, -2.58, 22.363], [-13.916, -0.456, 22.363], [-11.898, -11.077, 22.363], [-9.881, -8.953, 22.363], [-7.863, -6.828, 22.363], [-13.916, -4.704, 22.363], [-11.898, -15.325, 22.363], [-9.881, -13.201, 22.363], [-7.863, -11.077, 22.363], [-13.916, -8.953, 22.363], [-7.863, -15.325, 22.363], [-13.916, -13.201, 22.363], [-11.898, -0.456, 22.363], [-9.881, -15.325, 22.363], [-11.898, -4.704, 22.363], [-9.881, -2.58, 22.363], [-7.863, -0.456, 22.363], [-13.916, -15.325, 22.363], [-11.898, -8.953, 22.363], [-9.881, -6.828, 22.363], [-7.863, -4.704, 22.363], [-13.916, -2.58, 22.363], [-11.898, -13.201, 22.363], [-9.881, -11.077, 22.363], [-7.863, -8.953, 22.363], [-13.916, -6.828, 22.363], [-7.863, -13.201, 22.363], [-13.916, -11.077, 22.363], [-13.916, -2.58, 24.476], [-11.898, -0.456, 24.476], [-13.916, -6.828, 24.476], [-11.898, -4.704, 24.476], [-9.88, -2.58, 24.476], [-7.863, -0.456, 24.476], [-13.916, -11.077, 24.476], [-11.898, -8.953, 24.476], [-9.88, -6.828, 24.476], [-7.863, -4.704, 24.476], [-13.916, -15.325, 24.476], [-11.898, -13.201, 24.476], [-9.88, -11.077, 24.476], [-7.863, -8.953, 24.476], [-9.88, -15.325, 24.476], [-7.863, -13.201, 24.476], [-11.898, -2.58, 24.476], [-9.881, -0.456, 24.476], [-11.898, -6.828, 24.476], [-9.881, -4.704, 24.476], [-7.863, -2.58, 24.476], [-13.916, -0.456, 24.476], [-11.898, -11.077, 24.476], [-9.881, -8.953, 24.476], [-7.863, -6.828, 24.476], [-13.916, -4.704, 24.476], [-11.898, -15.325, 24.476], [-9.881, -13.201, 24.476], [-7.863, -11.077, 24.476], [-13.916, -8.953, 24.476], [-7.863, -15.325, 24.476], [-13.916, -13.201, 24.476]]}, "structure_relaxed_by_DFT": {"cell_angstrom": [[-8.071, 0.0, 0.0], [0.0, -16.994, 0.0], [0.0, 0.0, 29.976]], "elements": ["O", "O", "O", "O", "O", "O", "La", "La", "La", "O", "O", "O", "Sc", "Sc", "Sc", "Sc", "Sc", "Sc", "O", "O", "O", "La", "La", "La", "O", "O", "O", "O", "O", "O", "O", "O", "O", "O", "O", "O", "La", "La", "La", "O", "O", "O", "Sc", "Sc", "Sc", "Sc", "Sc", "Sc", "O", "O", "O", "La", "La", "La", "O", "O", "O", "O", "O", "O", "O", "O", "O", "O", "O", "O", "La", "La", "La", "O", "O", "O", "Sc", "Sc", "Sc", "Sc", "Sc", "Sc", "O", "O", "O", "La", "La", "La", "O", "O", "O", "O", "O", "O", "O", "O", "O", "O", "O", "O", "La", "La", "La", "O", "O", "O", "Sc", "Sc", "Sc", "Sc", "Sc", "Sc", "O", "O", "O", "La", "La", "La", "O", "O", "O", "O", "O", "O", "Ti", "Ti", "Ti", "Ti", "Ti", "Ti", "Ti", "Ti", "Ti", "Ti", "Ti", "Ti", "Ti", "Ti", "Ti", "Ti", "N", "N", "N", "N", "N", "N", "N", "N", "N", "N", "N", "N", "N", "N", "N", "N", "Ti", "Ti", "Ti", "Ti", "Ti", "Ti", "Ti", "Ti", "Ti", "Ti", "Ti", "Ti", "Ti", "Ti", "Ti", "Ti", "N", "N", "N", "N", "N", "N", "N", "N", "N", "N", "N", "N", "N", "N", "N", "N", "Ti", "Ti", "Ti", "Ti", "Ti", "Ti", "Ti", "Ti", "Ti", "Ti", "Ti", "Ti", "Ti", "Ti", "Ti", "Ti", "N", "N", "N", "N", "N", "N", "N", "N", "N", "N", "N", "N", "N", "N", "N", "N", "Ti", "Ti", "Ti", "Ti", "Ti", "Ti", "Ti", "Ti", "Ti", "Ti", "Ti", "Ti", "Ti", "Ti", "Ti", "Ti", "N", "N", "N", "N", "N", "N", "N", "N", "N", "N", "N", "N", "N", "N", "N", "N"], "positions_angstrom": [[-4.155, -10.438, 5.501], [-4.155, -4.773, 5.501], [-4.155, -16.102, 5.501], [-7.952, -10.438, 5.5], [-7.952, -4.773, 5.5], [-7.952, -16.102, 5.5], [-2.018, -5.555, 6.211], [-2.018, -16.884, 6.211], [-2.018, -11.22, 6.211], [-6.054, -7.992, 6.114], [-6.054, -2.327, 6.114], [-6.054, -13.656, 6.114], [-7.97, -8.661, 6.434], [-7.97, -2.997, 6.434], [-7.97, -14.326, 6.434], [-4.138, -8.661, 6.433], [-4.138, -2.997, 6.433], [-4.138, -14.326, 6.433], [-2.018, -8.872, 6.499], [-2.018, -3.208, 6.499], [-2.018, -14.537, 6.499], [-6.055, -11.359, 6.536], [-6.055, -5.694, 6.536], [-6.055, -0.03, 6.536], [-3.653, -6.863, 7.526], [-3.653, -1.199, 7.526], [-3.653, -12.528, 7.526], [-0.382, -6.863, 7.526], [-0.382, -1.199, 7.526], [-0.382, -12.528, 7.526], [-4.447, -9.61, 8.154], [-4.447, -3.946, 8.154], [-4.447, -15.275, 8.154], [-7.659, -9.612, 8.153], [-7.659, -3.947, 8.153], [-7.659, -15.276, 8.153], [-2.019, -8.396, 8.971], [-2.019, -2.731, 8.971], [-2.019, -14.06, 8.971], [-6.054, -6.23, 9.076], [-6.054, -0.566, 9.076], [-6.054, -11.895, 9.076], [-8.049, -11.358, 9.234], [-8.049, -5.694, 9.234], [-8.049, -0.029, 9.234], [-4.059, -11.358, 9.233], [-4.059, -5.694, 9.233], [-4.059, -0.029, 9.233], [-2.018, -10.8, 9.326], [-2.018, -5.135, 9.326], [-2.018, -16.464, 9.326], [-6.054, -8.556, 9.602], [-6.054, -2.891, 9.602], [-6.054, -14.22, 9.602], [-3.618, -7.339, 10.446], [-3.618, -1.675, 10.446], [-3.618, -13.004, 10.446], [-0.418, -7.339, 10.446], [-0.418, -1.675, 10.446], [-0.418, -13.004, 10.446], [-4.464, -10.134, 10.961], [-4.452, -4.498, 10.944], [-4.451, -15.866, 10.988], [-7.673, -10.135, 10.977], [-7.607, -4.494, 10.939], [-7.691, -15.89, 11.017], [-2.018, -5.719, 11.845], [-1.994, -0.101, 11.86], [-2.052, -11.333, 11.85], [-6.064, -7.882, 12.094], [-6.017, -2.313, 12.145], [-6.074, -13.772, 12.098], [-0.015, -8.484, 12.182], [0.004, -2.822, 12.129], [-0.052, -14.214, 12.2], [-4.04, -8.5, 12.178], [-3.968, -2.824, 12.133], [-4.013, -14.194, 12.175], [-2.031, -8.962, 12.323], [-1.978, -3.35, 12.22], [-2.039, -14.778, 12.393], [-6.099, -11.306, 12.431], [-6.025, -5.531, 12.416], [-6.042, -16.892, 12.532], [-3.608, -6.766, 13.374], [-3.6, -1.177, 13.392], [-3.813, -12.322, 13.046], [-0.409, -6.738, 13.371], [-0.317, -1.144, 13.369], [-0.391, -12.424, 13.173], [-4.568, -9.64, 13.868], [-4.228, -4.076, 13.74], [-4.376, -15.536, 13.906], [-7.715, -9.604, 13.934], [-7.76, -4.054, 13.752], [-7.744, -15.456, 13.972], [-1.986, -8.392, 14.766], [-1.923, -2.733, 14.714], [-2.081, -14.643, 14.938], [-5.99, -5.667, 15.06], [-5.974, -0.43, 15.313], [-6.194, -11.923, 14.813], [-0.235, -11.458, 14.88], [-0.038, -5.567, 15.11], [0.073, -0.232, 15.366], [-4.01, -11.498, 14.852], [-3.879, -5.565, 15.112], [-3.955, -0.294, 15.359], [-2.132, -10.657, 14.846], [-1.942, -4.976, 15.597], [-1.936, -17.164, 15.657], [-6.029, -8.218, 15.068], [-5.977, -2.895, 14.989], [-5.976, -14.29, 15.188], [-3.846, -7.374, 15.95], [-3.891, -2.319, 15.888], [-3.892, -13.338, 15.562], [-0.037, -7.374, 15.952], [0.052, -2.287, 15.887], [-1.039, -12.971, 15.979], [-11.938, -2.528, 17.838], [-9.931, -0.376, 17.902], [-11.919, -7.018, 17.903], [-9.935, -4.811, 17.861], [-7.932, -2.515, 17.837], [-13.96, -0.417, 17.976], [-11.88, -11.096, 18.199], [-9.881, -9.038, 18.217], [-7.912, -7.012, 17.908], [-13.967, -4.85, 18.006], [-11.908, -15.249, 18.06], [-9.807, -13.118, 17.841], [-7.835, -11.086, 18.203], [-13.918, -9.061, 18.198], [-7.872, -15.29, 18.076], [-13.884, -13.142, 18.21], [-11.953, -0.402, 17.836], [-9.889, -15.242, 17.864], [-11.97, -4.798, 17.762], [-9.938, -2.603, 17.912], [-7.902, -0.398, 17.834], [-13.922, -15.231, 17.837], [-11.894, -9.054, 18.043], [-9.919, -6.913, 18.037], [-7.896, -4.797, 17.743], [-13.974, -2.606, 17.877], [-11.852, -13.171, 18.167], [-9.863, -11.088, 18.022], [-7.866, -9.054, 18.027], [-13.954, -6.939, 17.985], [-7.812, -13.187, 18.154], [-13.893, -11.123, 17.987], [-13.949, -2.616, 20.036], [-11.911, -0.487, 20.004], [-13.94, -6.836, 20.123], [-11.915, -4.742, 19.969], [-9.914, -2.617, 20.048], [-7.902, -0.491, 20.013], [-13.911, -11.118, 20.196], [-11.904, -8.941, 20.189], [-9.904, -6.814, 20.135], [-7.911, -4.74, 19.964], [-13.924, -15.349, 20.099], [-11.857, -13.236, 20.214], [-9.876, -11.151, 20.196], [-7.872, -8.941, 20.185], [-9.891, -15.32, 20.108], [-7.885, -13.241, 20.211], [-11.932, -2.609, 20.049], [-9.906, -0.474, 20.065], [-11.922, -6.847, 20.106], [-9.912, -4.72, 20.046], [-7.895, -2.61, 20.049], [-13.941, -0.484, 20.072], [-11.894, -11.09, 20.177], [-9.888, -8.98, 20.183], [-7.886, -6.846, 20.105], [-13.947, -4.728, 20.067], [-11.908, -15.36, 20.094], [-9.869, -13.231, 20.128], [-7.859, -11.091, 20.178], [-13.924, -8.979, 20.176], [-7.87, -15.363, 20.099], [-13.909, -13.233, 20.181], [-11.911, -2.603, 22.278], [-9.893, -0.479, 22.278], [-11.911, -6.852, 22.278], [-9.893, -4.728, 22.278], [-7.875, -2.603, 22.278], [-13.929, -0.479, 22.278], [-11.911, -11.1, 22.278], [-9.893, -8.976, 22.278], [-7.875, -6.852, 22.278], [-13.929, -4.728, 22.278], [-11.911, -15.349, 22.278], [-9.893, -13.224, 22.278], [-7.875, -11.1, 22.278], [-13.929, -8.976, 22.278], [-7.875, -15.349, 22.278], [-13.929, -13.224, 22.278], [-11.911, -0.479, 22.279], [-9.893, -15.349, 22.279], [-11.911, -4.728, 22.279], [-9.893, -2.603, 22.279], [-7.875, -0.479, 22.279], [-13.929, -15.349, 22.279], [-11.911, -8.976, 22.279], [-9.893, -6.852, 22.279], [-7.875, -4.728, 22.279], [-13.929, -2.603, 22.279], [-11.911, -13.224, 22.279], [-9.893, -11.1, 22.279], [-7.875, -8.976, 22.279], [-13.929, -6.852, 22.279], [-7.875, -13.224, 22.279], [-13.929, -11.1, 22.279], [-13.929, -2.603, 24.391], [-11.911, -0.479, 24.391], [-13.929, -6.852, 24.391], [-11.911, -4.728, 24.391], [-9.893, -2.603, 24.391], [-7.875, -0.479, 24.391], [-13.929, -11.1, 24.391], [-11.911, -8.976, 24.391], [-9.893, -6.852, 24.391], [-7.875, -4.728, 24.391], [-13.929, -15.349, 24.391], [-11.911, -13.224, 24.391], [-9.893, -11.1, 24.391], [-7.875, -8.976, 24.391], [-9.893, -15.349, 24.391], [-7.875, -13.224, 24.391], [-11.911, -2.603, 24.391], [-9.893, -0.479, 24.391], [-11.911, -6.852, 24.391], [-9.893, -4.728, 24.391], [-7.875, -2.603, 24.391], [-13.929, -0.479, 24.391], [-11.911, -11.1, 24.391], [-9.893, -8.976, 24.391], [-7.875, -6.852, 24.391], [-13.929, -4.728, 24.391], [-11.911, -15.349, 24.391], [-9.893, -13.224, 24.391], [-7.875, -11.1, 24.391], [-13.929, -8.976, 24.391], [-7.875, -15.349, 24.391], [-13.929, -13.224, 24.391]]}, "run_times": ["search of a film's placings with PET-MAD (248 atoms): 135 s on 16 vCPUs (Intel Xeon).", "r²SCAN+rVV10 relaxation of a slab, 5 runs (120 to 248 atoms): 58 to 1,384 s each on 16 vCPUs (AMD EPYC, Intel Xeon).", "r²SCAN+rVV10 levels of a slab (248 atoms): 221 s on 16 vCPUs (AMD EPYC)."]}